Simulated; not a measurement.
{"formula": "Fe6O7F5", "space_group": "C2", "property": "electric field gradients and quadrupole couplings", "method": {"name": "r²SCAN+U (U = 2.5 eV on Fe)", "program": "dft", "known_error": "In our tests on 74 crystals, none a known magnet or with a U, 83 quadrupole couplings lay typically 10% from the measured ones, but small ones can be far off, and in four salts with nearly degenerate d orbitals Fe's Mössbauer splittings were mostly 1.6 to 3 times too large."}, "notes": ["The gradients are for atoms at rest. Vzz is the tensor's principal value of largest size. A coupling is the size of eQVzz/h, for the isotope's tabulated quadrupole moment Q (Stone, IAEA, INDC(NDS)-0833, 2021). A site's number counts its element's sites in the structure's order.", "The gradients are those of the magnetic state, whose order, uneven filling of the orbitals or slight distortion can give a site a gradient or an asymmetry that the structure's symmetry forbids. Where it makes a site's atoms differ, the largest is given. An NQR line leaves out the hyperfine field of that order, which would split it.", "The remaining notes are on the crystal's structure and ground state.", "In our tests on oxides, the gap in r²SCAN with a U missed measured ones by 0.5 eV on average, and was about as often too wide as too narrow.", "r²SCAN+U can choose the wrong magnetic order, or give one to a crystal that really has none."], "caution": "Some of these results are doubtful; see the notes after them.", "structure": {"cell": {"a": 6.88, "b": 6.4, "c": 8.923, "beta": 90.33}, "sites": [["Fe", "2a", 0, 0, 0], ["Fe", "2b", 0, 0.5313, 0.5], ["Fe", "4c", 0.0104, 0.0344, 0.3277], ["Fe", "4c", 0.0409, 0.5386, 0.8255], ["O", "2a", 0, 0.7108, 0], ["O", "4c", 0.0046, 0.3393, 0.6565], ["O", "4c", 0.0057, 0.7272, 0.6548], ["O", "4c", 0.1863, 0.0287, 0.1659], ["F", "2a", 0, 0.3225, 0], ["F", "4c", 0.1932, 0.0335, 0.5026], ["F", "4c", 0.1986, 0.0266, 0.832]], "relaxed_in": "r²SCAN+U (U = 2.5 eV on Fe)", "starting_structure": "a calculated one from the Materials Project"}, "values": {"sites": {"Fe1": {"Vzz_1e21_V_per_m2": 9.58, "asymmetry": 0.13}, "Fe2": {"Vzz_1e21_V_per_m2": 7.47, "asymmetry": 0.4}, "Fe3": {"Vzz_1e21_V_per_m2": 7.67, "asymmetry": 0.52}, "Fe4": {"Vzz_1e21_V_per_m2": -6.24, "asymmetry": 0.82}, "O1": {"Vzz_1e21_V_per_m2": -5.73, "asymmetry": 0.07, "Vzz_axis": "at 90° to its shortest bond (to Fe)", "isotope": "17O", "quadrupole_coupling_size_MHz": 3.54, "highest_NQR_line_MHz": 1.06}, "O2": {"Vzz_1e21_V_per_m2": -7.18, "asymmetry": 0.89, "Vzz_axis": "at 89° to its shortest bond (to Fe)", "isotope": "17O", "quadrupole_coupling_size_MHz": 4.44, "highest_NQR_line_MHz": 1.2}, "O3": {"Vzz_1e21_V_per_m2": -7.37, "asymmetry": 0.85, "Vzz_axis": "at 89° to its shortest bond (to Fe)", "isotope": "17O", "quadrupole_coupling_size_MHz": 4.56, "highest_NQR_line_MHz": 1.24}, "O4": {"Vzz_1e21_V_per_m2": -5.39, "asymmetry": 0.74, "Vzz_axis": "at 89° to its shortest bond (to Fe)", "isotope": "17O", "quadrupole_coupling_size_MHz": 3.34, "highest_NQR_line_MHz": 0.922}, "F1": {"Vzz_1e21_V_per_m2": -8.0, "asymmetry": 0.17}, "F2": {"Vzz_1e21_V_per_m2": -9.52, "asymmetry": 0.51}, "F3": {"Vzz_1e21_V_per_m2": -7.75, "asymmetry": 0.35}}}, "ground_state": {"method": "r²SCAN+U", "program": "dft", "energy_above_hull_meV_per_atom": 51, "magnetic_order": "ferrimagnetic"}, "notes_on_the_results": {"notes": ["By Löwdin's projections, O1's p orbital along the axis of Vzz holds 1.81 electrons, and the two across it 1.69 each on average; O2's p orbital along the axis of Vzz holds 1.81 electrons, and the two across it 1.65 each on average; O3's p orbital along the axis of Vzz holds 1.81 electrons, and the two across it 1.64 each on average. These counts move charge from anions to cations, so they compare only between sites with like neighbours, and to about 0.03 electron. In our tests an imbalance of under 0.2 electron followed the gradient poorly.", "Where the asymmetry is near 1, Vzz's sign and axis say little.", "The remaining notes are on the crystal's structure and ground state.", "In rougher runs, whose k-points may differ, another magnetic order lies only 0.9 meV per Fe above the one that is given, and has a gap in r²SCAN+U that is about 0.5 eV wider.", "The electrons with a U may settle in several states, and this is the lowest that a search found in this cell."]}, "run_times": {"this_property": ["r²SCAN+U single point with electric field gradients (18 atoms, 196 k-points, spin-polarised): 86 s on 16 vCPUs (Intel Xeon).", "r²SCAN+U single point (18 atoms, 196 k-points, spin-polarised): 42 s on 16 vCPUs (AMD EPYC).", "Together these used 34 vCPU-minutes."]}}